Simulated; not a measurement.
{"formula": "V3FeRu4", "space_group": "R-3m", "property": "Bader charges", "method": {"name": "r²SCAN, with Bader's analysis of the density", "program": "our DFT code", "known_error": "In our tests on over 100 crystals, our DFT code's and VASP's mean charges of an element differed by 0.01 e in the median, and by about 0.3 e at most, in perchlorates, where our DFT code's match a calculation with all the electrons."}, "notes": ["A Bader charge is not an oxidation state: in a salt it's usually smaller, and in an alloy it also counts how the atoms share the space.", "Our own script averages the atoms' charges, and gives any maximum of the density on a bond between two like atoms of a non-metal or metalloid to those atoms.", "Electrons between the atoms, as in an electride, count as an atom's unless the density has a maximum there.", "The remaining notes are on the crystal's structure and ground state.", "r²SCAN can give a metal moments that are too large, or that the real one lacks, and can choose the wrong order."], "structure": {"cell": {"a": 4.22, "c": 20.703}, "sites": [["V", "3a", 0, 0, 0], ["V", "6c", 0, 0, 0.2457], ["Fe", "3b", 0, 0, 0.5], ["Ru", "6c", 0, 0, 0.122], ["Ru", "6c", 0, 0, 0.3722]], "relaxed_in": "r²SCAN", "starting_structure": "a calculated one from the Alexandria database"}, "values": {"mean_charges_e": {"V": 1.15, "Fe": 0.44, "Ru": -0.97}, "mean_basin_volumes_Å3": {"V": 9.1, "Fe": 10.6, "Ru": 17.1}}, "ground_state": {"method": "r²SCAN", "program": "our DFT code", "energy_above_hull_meV_per_atom": 0, "magnetic_order": "ferrimagnetic"}, "run_times": {"this_property": ["Our DFT code, r²SCAN single point with Bader charges (8 atoms, 1,600 k-points, spin-polarised): 45 s on 16 vCPUs (AMD EPYC)."]}}